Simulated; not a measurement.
{"formula": "KMn2O4", "space_group": "P-1", "property": "effective masses", "method": {"name": "r²SCAN+U without spin–orbit coupling or phonons, as the bare bands' conductivity masses, averaged over each edge's carriers at 300 K", "program": "The DFT code and BoltzTraP2 26.3.1", "known_error": "We have no test on magnets, whose masses depend strongly on the functional and the U."}, "notes": ["A carrier's mass is the harmonic mean over directions.", "The distance to the next band is the least at one k-point, among the states within 0.1 eV of the edge.", "The moments are held in their order, which a real crystal may have lost at 300 K. Another order, even of nearly the same energy, can halve or double a heavy mass.", "Values are capped at 50 mₑ. A heavier mass is only rough, and the interpolation's noise can make it far too light.", "These masses can depend strongly on the U, and with the same U two codes differed by a quarter in one of our tests. Real carriers in such a crystal may hop as small polarons, which are left out.", "The remaining notes are on the crystal's structure and ground state.", "In our tests on oxides, the gap in r²SCAN with a U missed measured ones by 0.5 eV on average, and was about as often too wide as too narrow.", "r²SCAN+U can choose the wrong magnetic order, or give one to a crystal that really has none."], "caution": "Some of these results are doubtful; see the notes after them.", "structure": {"cell": {"a": 2.98, "b": 5.064, "c": 6.5, "alpha": 104.96, "beta": 91.25, "gamma": 93.48}, "sites": [["K", "1a", 0, 0, 0], ["Mn", "1f", 0.5, 0, 0.5], ["Mn", "1g", 0, 0.5, 0.5], ["O", "2i", 0.0251, 0.2081, 0.6545], ["O", "2i", 0.4653, 0.7408, 0.6638]], "relaxed_in": "r²SCAN+U (U = 1.7 eV on Mn)", "starting_structure": "a calculated one from the Materials Project"}, "values": {"electron_mass_mₑ": 1.8, "electron_masses_by_direction_mₑ": {"at 14° from the normal to the bc plane": 0.99, "at 14° from b": 1.5, "normal to the ab plane": "over 50"}, "electron_density_of_states_mass_mₑ": 3.7, "effective_density_of_conduction_states_at_300_K_per_cm3": 1.8e+20, "distance_to_the_next_conduction_band_of_its_spin_eV": 0.8, "hole_mass_mₑ": 2.5, "hole_masses_by_direction_mₑ": {"at 11° from b": 1.2, "at 12° from the normal to the bc plane": 2.8, "at 3° from the normal to the ab plane": "over 50"}, "hole_density_of_states_mass_mₑ": 3.9, "effective_density_of_valence_states_at_300_K_per_cm3": 2e+20, "distance_to_the_next_valence_band_of_its_spin_eV": 1.47}, "ground_state": {"method": "r²SCAN+U", "program": "dft", "energy_above_hull_meV_per_atom": 33, "magnetic_order": "antiferromagnetic"}, "notes_on_the_results": {"notes": ["Electrons: 0.99 mₑ at 14° from the normal to the bc plane, 1.46 at 14° from b and 330 normal to the ab plane, with a harmonic mean of 1.77. Their density-of-states mass, with all bands and valleys, is 3.66 mₑ. At the edge's own wavevector, the next band of its spin lies 1.03 eV higher. Among the states within 0.1 eV of the edge, that vertical distance falls to about 0.80 eV.", "Holes: 1.19 mₑ at 11° from b, 2.83 at 12° from the normal to the bc plane and 58 at 3° from the normal to the ab plane, with a harmonic mean of 2.48. Their density-of-states mass, with all bands and valleys, is 3.94 mₑ. At the edge's own wavevector, the next band of its spin lies 1.57 eV lower. Among the states within 0.1 eV of the edge, that vertical distance falls to about 1.47 eV.", "The gap of these bands, 0.86 eV, is well under HSE06's, 2.06, but HSE06 can overstate the gaps of such compounds, so either may be the nearer.", "The magnetic cell is twice as large as the crystal's primitive cell. That folds the bands, so the next band can be the same one, brought from another wavevector.", "The remaining notes are on the crystal's structure and ground state.", "The crystal lies 33 meV per atom above another structure of this formula, one built by analogy with a form of NaFe₂O₄, in space group Pmmn."]}, "run_times": {"this_property": ["r²SCAN+U single point with band energies, 5 runs (14 atoms, 240 k-points, spin-polarised): from 25 s (bands at 148 k-points) to 38 s (bands at 320 k-points) on 16 vCPUs (AMD EPYC), summing to 2.5 min.", "BoltzTraP2, band interpolation and Boltzmann transport (14 atoms, 6 bands, 672 irreducible k-points): 13 s on 4 vCPUs (Intel Xeon).", "Together these used 41 vCPU-minutes."]}}